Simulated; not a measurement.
{"formula": "Ca3PdCu", "space_group": "P2_1/m", "property": "relaxed structure and formation energy", "method": {"name": "r²SCAN", "program": "dft", "known_error": "On alloys and other crystals with few anions or none in our tests, it missed measured formation enthalpies by 0.05 eV per atom and volumes by 1.5% on average. Its competing phases and elements may have used any of our builds. Put on one zero, their energies agreed within 0.13 meV per atom in nine of ten, but about one magnetic run in fifty ended in another state."}, "notes": ["A learned potential took the relaxation's first steps, and DFT finished it. No distortion of lower symmetry was looked for, except any that an order of spins or orbitals brings, so the crystal may be unstable against one.", "The hull is built from a list of measured and predicted phases of these elements, in the same method. Most of those were relaxed by a learned potential and then loosely by DFT, which in a few left the potential's cell as it was.", "In our tests the cohesive energies of 22 transition metals missed by 0.4 eV per atom on average, and a compound carries its elements' errors in proportion.", "The states at the Fermi level are averaged over about 0.1 eV.", "A label such as Ca1 counts that element's sites, in the structure's order.", "The formation energy is relative to fcc Ca, fcc Pd (ferromagnetic in r²SCAN, unlike the real metal; the moments lower that metal by about 10 meV per Pd atom) and fcc Cu.", "Our list of phases has no other structure of this formula, so none was compared."], "structure": {"cell": {"a": 7.933, "b": 4.181, "c": 8.373, "beta": 110.86}, "sites": [["Ca", "2e", 0.0941, 0.25, 0.2297], ["Ca", "2e", 0.3124, 0.25, 0.9296], ["Ca", "2e", 0.634, 0.25, 0.4054], ["Pd", "2e", 0.6393, 0.25, 0.8038], ["Cu", "2e", 0.0466, 0.25, 0.5693]], "relaxed_in": "r²SCAN", "before_relaxation": {"source": "a calculated one from the Alexandria database", "space_group": "P2_1/m", "cell": {"a": 7.99, "b": 4.183, "c": 8.438, "beta": 110.24}, "sites": [["Ca", "2e", 0.0944, 0.25, 0.2304], ["Ca", "2e", 0.3135, 0.25, 0.9314], ["Ca", "2e", 0.6347, 0.25, 0.4061], ["Pd", "2e", 0.6362, 0.25, 0.7996], ["Cu", "2e", 0.0503, 0.25, 0.5736]]}}, "values": {"formation_energy_eV_per_atom": -0.349, "energy_above_hull_meV_per_atom": 23, "cohesive_energy_eV_per_atom": 3.2, "band_gap_eV": 0.0, "states_at_fermi_level_per_eV_per_atom": 0.44, "unenhanced_sommerfeld_coefficient_mJ_per_K2_per_mol_of_atoms": 1.05, "density_g_per_cm3": 3.71, "volume_Å3_per_atom": 25.95, "magnetic_order": "none", "dimensions_of_bonding": 3, "is_polar": false, "nearest_neighbours_Å": {"Cu–Cu": 2.38, "Ca–Pd": 2.98, "Ca–Cu": 3.0}, "neighbours": {"Ca1": "3 Cu (1 at 3.00 and 2 at 3.13 Å), 2 Pd at 3.06 Å and 5 Ca (1 at 3.52, 2 at 3.67 and 2 at 3.70 Å)", "Ca2": "3 Pd (2 at 2.98 and 1 at 3.13 Å), 1 Cu at 3.00 Å and 7 Ca at 3.48 to 3.67 Å", "Ca3": "3 Cu (1 at 3.07 and 2 at 3.23 Å), 3 Pd (2 at 3.07 and 1 at 3.32 Å) and 6 Ca (2 at 3.64, 2 at 3.70 and 2 at 3.72 Å)", "Pd": "8 Ca at 2.98 to 3.32 Å", "Cu": "2 Cu at 2.38 Å (123° apart) and 7 Ca at 3.00 to 3.23 Å"}, "lowest_mixture_of_other_formulas": [{"formula": "Ca5Pd2", "space_group": "C2/c", "share_of_atoms": 0.7, "formation_energy_eV_per_atom": -0.484, "structure_is_from": "the Materials Project"}, {"formula": "CaCu5", "space_group": "P6/mmm", "share_of_atoms": 0.15, "formation_energy_eV_per_atom": -0.115, "structure_is_from": "the Materials Project"}, {"formula": "CaCu", "space_group": "P2_1/m", "share_of_atoms": 0.15, "formation_energy_eV_per_atom": -0.108, "structure_is_from": "the Materials Project"}], "energy_above_that_mixture_meV_per_atom": 23}, "notes_on_the_results": {"notes": ["The relaxed crystal is itself among the listed phases, one from Alexandria.", "No lower state came from starting with parallel or opposed spins."]}, "run_times": {"relaxation_and_ground_state": ["The learned potential PET-MAD, first guess at the structure, which DFT may not use (10 atoms): 12 s on 4 vCPUs (AMD EPYC).", "r²SCAN single point, 2 runs (10 atoms): 16 s (120 k-points, light settings) and 37 s (36 k-points, spin-polarised) on 4 vCPUs (Intel Xeon).", "r²SCAN single point, 11 runs (10 atoms): from 9 s to 15 s (both of those: 120 k-points, spin-polarised, light settings) on 16 vCPUs (AMD EPYC), summing to 2.2 min.", "r²SCAN relaxation (10 atoms, 144 k-points, 5 steps): 13 s on 16 vCPUs (AMD EPYC).", "r²SCAN single point with band energies (10 atoms, 180 k-points, bands at 261 k-points): 19 s on 16 vCPUs (AMD EPYC).", "Together these used 48 vCPU-minutes."]}}